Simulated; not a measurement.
{"film": "hydrogenated amorphous silicon carbonitride (SiCN:H) with 21% H", "gas": "N₂", "method": "Plane-wave PAW DFT in VASP 6.6.1, at Γ, in fixed periodic cells with one neutral molecule or atom of the gas. The learned potential PET-MAD-S 1.6, with D3, proposed the sites and paths, and chose the optimiser's steps. Any structure here was then relaxed on r²SCAN+rVV10's own forces, with a cutoff of 400 eV and VASP's standard PAW datasets for most non-metals. Those settings also gave the vibrations, and leave multiple bonds such as N₂'s about 1% too long. Energies are single points at those structures, with more accurate datasets and a cutoff of 600 eV, in r²SCAN+rVV10, rev-vdW-DF2, PBE0-D3(BJ) and r²SCAN. The last lacks long-range dispersion, and any of them may prefer another site or path than the first's. Spin is assumed to be absent. Energies have no zero-point or thermal term, unless they say so.", "cells": "The film is modelled by 5 periodic cells, with no surface, which were chosen from 12 for a low energy and a wide gap. Each was built from chosen groups, with no dangling bond, by Wooten, Winer and Weaire's bond switching on our own rough springs, at a chosen 2.35 g/cm³, so its chemistry is assumed, and a deposited film has more defects. The learned potential PET-MAD-S 1.6 then relaxed each, with or without a brief anneal, and kept whichever of 60 or more local disturbances lowered it, and r²SCAN+rVV10 relaxed it to zero stress. Relaxing them broke a few bonds in four of the five, so their gaps may be those of defects. This case tried 5 of them, with their atoms relaxed again in VASP.", "check_against_measurements": "This case has no verdict of its own. r²SCAN+rVV10's medians, with zero-point energy, were compared with measurements by marks that were set beforehand. Plain, melt-quenched amorphous SiO₂ passes, against silica glass. For He, Ne, H₂, O₂, Ar and N₂ the barriers to diffusion are off by 0.11 eV (14%) on average, and the permeabilities, at 200 to 1,000 °C, by a factor of 5. With Kr too, the permeabilities' activation energies are off by 0.16 eV (19%). Ar's barriers are too high, and O₂'s and N₂'s too low. SiO₂ of ordinary density that was built by bond switching is too open: its permeabilities are about 30 times too high, and their activation energies just miss their mark of 25%. A looser set of four barriers to diffusion, whose real films may differ from these cells, is off by 44%, and misses its mark of 35%. He's in amorphous ZrSiO₄ is within 1%, and water's is too low by under 10% in SiO₂ and by about a quarter in porous SiCOH, but H₂'s in hydrogenated carbon is six times too high. Against membranes that probably have pores or defects, with no mark, the activation energies of He and H₂ in SiC:H are six to eight times too high, and in the most methylated SiCOH, He's is about 20% too high and CO₂'s a third of the measured one. So a deposited film may pass a gas far more easily than these cells do.", "known_errors": "These are of the barrier to permeation in r²SCAN+rVV10, with percentages of the values' mean size. A case's cells scatter by 0.42 eV (37%) on average, as a standard deviation, so a median of five is itself rough. In cells of 22 films, nearly all of light elements, eight k-points or single points in a second code (our DFT code) each moved it by under 0.01 eV (under 1%) on average. Relaxing at the final settings moved it by 0.02 eV (1%), mostly through one cell that fell by a fifth. In the learned potential, eight copies of the cell with one molecule lowered it by 0.04 eV (3%) on average, and by up to 0.12 eV, in the 20 that converged. A harder search from another seed gave the same value, to 0.03 eV, in 24 of 28 cells, a lower one in two, a higher one in one, and no path in one. ", "film_alone": {"atoms_in_a_cell": {"Si": 46, "N": 32, "C": 26, "H": 28}, "density_g_per_cm3": 2.45, "median_gap_at_Γ_eV": {"r²SCAN+rVV10": 1.91, "rev-vdW-DF2": 1.65, "PBE0-D3(BJ)": 3.42, "r²SCAN": 1.92}}, "definitions": "A cell's path is the lowest that was found on which the gas can go on without end, in any one direction, through the periodic film. A window is a narrow place between two voids, and a top is a maximum of the energy along a path. The barrier to permeation is the highest top's energy minus the free gas's, and is negative where the whole path lies below that. The barrier to diffusion is that top's energy minus the cell's lowest site's, for a gas that has come to equilibrium among the sites. The gas has to stay whole, with no new covalent bond, though it may bind to a metal's ion, and H₂O, NH₃, HF and H₂ to any cation. Nothing here includes pinholes, cracks, grain boundaries, pores wider than a cell or transport after a reaction, any of which can carry far more in a real film. The potential searched the windows, dropping any hop in which the gas reacts, and it alone shows that a path joins up. DFT converged those of its tops that could be the highest, and their rivals, and then relaxed to both sides of the highest. A ring is a loop of the film's bonds at that top. The gas is followed in straight lines from the top to the minima on both sides, and may cross the smallest ring well before or after the top, which counts only if that ring is still whole. A larger ring is also named if one was found around the gas at the top. A top's lowest vibration is taken for the one along the path, and is left out. The gas's vibrations are harmonic, with the film held. One whose force constant is negative or under 0.05 eV/Å² is listed as soft, and is raised to that wherever it's used. The film's strain energy is that of its atoms as they stand, with the gas taken away, minus the relaxed film's. Two of the film's atoms count as bonded up to 0.33 Å beyond their covalent radii's sum, but not a metal to a metal, Si or Ge, nor two cations that only share an edge. A bond is listed as broken or made only if their distance also changes by more than 0.5 Å.", "cells_with_a_value": 4, "doubts": ["Some of these results are doubtful; see the notes after them."], "median_barrier_to_permeation_eV": {"r²SCAN+rVV10": 2.02, "rev-vdW-DF2": 2.15, "PBE0-D3(BJ)": 1.89, "r²SCAN": 2.29}, "methods_with_dispersion_agree_on_that": {"on_the_sign": true, "spread_eV": 0.26, "as_a_percent_of_r²SCAN+rVV10's": 13}, "median_barrier_to_diffusion_eV": {"r²SCAN+rVV10": 2.08, "rev-vdW-DF2": 2.16, "PBE0-D3(BJ)": 1.96, "r²SCAN": 2.07}, "r²SCAN+rVV10's_medians_with_the_gas's_zero-point_energy_eV": {"permeation": 2.08, "diffusion": 2.11}, "rough_permeability": {"about": "By transition-state theory at each cell's highest top alone: (kT/h) × (q_top/q_gas) × exp(−E/kT) × L²/(3V) ÷ RT. E is the barrier to permeation with no zero-point energy, L the path's repeat and V the cell's volume. q_top is the partition function of the gas's vibrations there, less the lowest, and q_gas the free ideal gas's in a unit volume, both from the bottoms of their wells. Every method takes r²SCAN+rVV10's vibrations. For a dilute gas, the flux through a film is this times the difference in pressure, divided by the thickness. It leaves out other paths and tops, tunnelling, the film's own motion and any change in the film on heating. It's therefore uncertain by a power of ten at best, and by many where the barrier is high, the film is cold or the cells differ.", "median_log10_of_mol_per_m_s_Pa": {"25 °C": {"r²SCAN+rVV10": -50.5, "rev-vdW-DF2": -52.7, "PBE0-D3(BJ)": -48.4, "r²SCAN": -55.1}, "200 °C": {"r²SCAN+rVV10": -37.6, "rev-vdW-DF2": -38.9, "PBE0-D3(BJ)": -36.2, "r²SCAN": -40.5}, "400 °C": {"r²SCAN+rVV10": -30.9, "rev-vdW-DF2": -31.9, "PBE0-D3(BJ)": -30.0, "r²SCAN": -33.0}}, "r²SCAN+rVV10's_in_each_cell": {"25 °C": [-57.0, -91.5, -44.1, -26.3], "200 °C": [-41.6, -63.6, -33.5, -22.0], "400 °C": [-33.8, -49.4, -28.1, -19.8]}}, "by_cell": {"cell 1": {"search": "The potential tried 71 windows and relaxed 13 hops among 15 sites, in 18,454 force calls. The path repeats after 11.3 Å. DFT was run at 1 of its 5 tops, and at 0 of rival paths.", "highest_top": {"energy_above_the_free_gas_eV": {"r²SCAN+rVV10": 2.4, "rev-vdW-DF2": 2.55, "PBE0-D3(BJ)": 2.24, "r²SCAN": 2.66}, "r²SCAN+rVV10": {"it_is": "a converged saddle", "zero-point_energy_above_the_free_gas's_eV": 0.06, "gas's_wavenumbers_per_cm": [190, 230, 280, 370, 2460], "gas's_bonds_Å": [1.113], "nearest_contacts_Å": "N···H 1.92, N···H 1.97, N···H 2.06, N···H 2.09, N···H 2.15, N···H 2.28", "gas's_Bader_charge": -0.08, "from_its_centre_to_the_untouched_film's_nearest_atom_Å": 1.38, "film's_largest_move_Å": "H 0.91", "film's_strain_energy_eV": 1.03, "film's_bonds_changed": "none", "gas's_atoms_from_its_centre_Å": "N 0.44 0.33 -0.05; N -0.44 -0.33 0.05", "film's_atoms_within_4_Å_of_that_centre": "H 0.51 0.17 1.92; H -0.40 -0.20 -2.04; H -2.02 0.19 1.01; H -0.41 1.50 -1.64; H -0.57 -1.69 -1.50; C -0.48 0.78 -2.46; H -0.62 -2.14 1.43; H 2.64 -0.33 0.08; C 0.28 -2.34 -1.69; N -2.38 1.08 1.33; C 2.68 -1.40 -0.18; Si 0.51 1.34 2.73; C 0.07 -2.98 1.31; Si 1.99 -1.71 -1.97; Si 1.97 -2.64 1.10; H 2.55 1.83 -1.62; Si 0.21 -3.63 -0.38; Si 1.15 0.95 -3.35; N 0.36 3.00 2.16; Si -3.15 2.15 0.18; Si -2.26 0.97 -2.96; N 2.20 -0.47 -3.15; N -3.08 1.94 -1.57"}}, "barrier_to_diffusion_eV": {"r²SCAN+rVV10": 2.23, "rev-vdW-DF2": 2.29, "PBE0-D3(BJ)": 2.09, "r²SCAN": 2.18}, "the_step_across_that_top_in_r²SCAN+rVV10": {"gas's_move_Å": 6.2, "film's_largest_move_Å": 0.4, "smallest_ring_found_that_the_gas_passes_through": "Si₉C₄N₅", "top_above_the_minima_on_its_two_sides,_at_the_relaxations'_settings_eV": [1.59, 2.24]}}, "cell 2": {"search": "The potential tried 71 windows and relaxed 13 hops among 17 sites, in 14,906 force calls. The path repeats after 11.2 Å. DFT was run at 1 of its 6 tops, and at 0 of rival paths. It found a dip beside the highest, and so searched on beyond that.", "highest_top": {"energy_above_the_free_gas_eV": {"r²SCAN+rVV10": 4.41, "rev-vdW-DF2": 4.29, "PBE0-D3(BJ)": 4.39, "r²SCAN": 4.74}, "r²SCAN+rVV10": {"it_is": "a converged saddle", "zero-point_energy_above_the_free_gas's_eV": 0.08, "gas's_wavenumbers_per_cm": [290, 330, 400, 430, 2270], "gas's_bonds_Å": [1.127], "nearest_contacts_Å": "N···H 1.93, N···Si 2.13, N···H 2.15, N···H 2.17, N···N 2.31, N···N 2.32", "gas's_Bader_charge": -0.32, "from_its_centre_to_the_untouched_film's_nearest_atom_Å": 1.21, "film's_largest_move_Å": "H 2.08", "film's_strain_energy_eV": 2.02, "film's_bonds_changed": "none", "gas's_atoms_from_its_centre_Å": "N 0.05 0.55 0.10; N -0.05 -0.55 -0.10", "film's_atoms_within_4_Å_of_that_centre": "H -0.55 -0.07 1.82; H 1.35 -0.88 1.51; N 0.70 -0.47 -2.29; Si -1.97 -1.44 0.18; C -1.49 -0.61 1.88; N 2.24 1.00 -0.51; H -1.05 2.15 -0.87; H -2.18 0.24 1.83; C -1.61 1.68 -1.69; N -1.85 -1.46 -1.65; Si -0.24 0.96 -2.71; H -1.19 2.30 1.46; Si 2.33 -0.07 -1.90; Si -0.36 -1.85 -2.37; Si 2.63 1.00 1.20; C 2.43 -0.81 1.71; Si 1.72 2.57 -1.09; N 0.58 3.28 -0.07; H 0.78 3.11 0.91; N -3.33 -0.38 0.01; C 1.52 1.95 2.40; Si -3.17 0.97 -1.06; Si -0.34 2.33 2.66; C 0.85 2.44 -2.66; C 0.37 -3.35 -1.72; Si 3.17 -2.08 0.48; H -3.75 -0.09 0.89; Si -1.26 -0.72 3.66; C 3.31 -1.60 -1.47; C -2.37 -3.19 0.44"}}, "barrier_to_diffusion_eV": {"r²SCAN+rVV10": 4.66, "rev-vdW-DF2": 4.67, "PBE0-D3(BJ)": 4.61, "r²SCAN": 4.68}, "the_step_across_that_top_in_r²SCAN+rVV10": {"gas's_move_Å": 0.6, "film's_largest_move_Å": 3.3, "top_above_the_minima_on_its_two_sides,_at_the_relaxations'_settings_eV": [1.32, 0.7]}}, "cell 3": {"search": "The potential tried 71 windows and relaxed 18 hops among 19 sites, in 19,393 force calls. The path repeats after 10.7 Å. DFT was run at 2 of its 3 tops, and at 1 of rival paths.", "highest_top": {"energy_above_the_free_gas_eV": {"r²SCAN+rVV10": 1.64, "rev-vdW-DF2": 1.74, "PBE0-D3(BJ)": 1.54, "r²SCAN": 1.92}, "r²SCAN+rVV10": {"it_is": "a converged saddle", "zero-point_energy_above_the_free_gas's_eV": 0.06, "gas's_wavenumbers_per_cm": [170, 220, 280, 350, 2390], "gas's_bonds_Å": [1.118], "nearest_contacts_Å": "N···H 1.92, N···H 2.07, N···H 2.15, N···N 2.44, N···H 2.52, N···Si 2.79", "gas's_Bader_charge": -0.13, "from_its_centre_to_the_untouched_film's_nearest_atom_Å": 1.53, "film's_largest_move_Å": "H 0.51", "film's_strain_energy_eV": 0.66, "film's_bonds_changed": "none", "gas's_atoms_from_its_centre_Å": "N -0.53 -0.17 -0.01; N 0.53 0.17 0.01", "film's_atoms_within_4_Å_of_that_centre": "H 1.21 -1.42 0.82; H 0.44 1.20 -1.88; H -1.75 -0.44 -1.66; N -1.59 2.01 -0.21; H -1.61 1.76 -1.19; H 0.92 -2.24 -1.49; Si -0.19 2.83 0.49; Si 0.58 -2.72 0.88; C 0.75 0.79 -2.83; H 1.57 0.08 -2.65; H 1.14 1.64 2.35; N -1.53 -0.99 -2.49; C 0.18 2.16 2.22; Si -1.08 0.90 2.86; N -1.04 -2.61 1.56; C 0.29 -3.10 -1.18; H 3.17 -1.21 -0.06; N -0.39 -0.58 3.48; H 1.54 2.98 -1.45; Si -3.11 1.93 0.63; C -2.88 0.93 2.16; Si -1.39 -2.70 -2.16; Si -0.67 -0.09 -3.70; H -3.30 -0.05 1.99; C 0.90 3.68 -0.89; N 3.35 -2.16 0.25"}}, "barrier_to_diffusion_eV": {"r²SCAN+rVV10": 1.93, "rev-vdW-DF2": 2.03, "PBE0-D3(BJ)": 1.83, "r²SCAN": 1.95}, "the_step_across_that_top_in_r²SCAN+rVV10": {"gas's_move_Å": 5.2, "film's_largest_move_Å": 0.7, "smallest_ring_found_that_the_gas_passes_through": "Si₈C₄N₄", "top_above_the_minima_on_its_two_sides,_at_the_relaxations'_settings_eV": [0.14, 1.92]}}, "cell 5": {"search": "The potential tried 71 windows and relaxed 22 hops among 30 sites, in 19,438 force calls. The path repeats after 11.3 Å. DFT was run at 1 of its 4 tops, and at 0 of rival paths.", "highest_top": {"energy_above_the_free_gas_eV": {"r²SCAN+rVV10": 0.64, "rev-vdW-DF2": 0.73, "PBE0-D3(BJ)": 0.58, "r²SCAN": 0.91}, "r²SCAN+rVV10": {"it_is": "the highest of a few structures that were relaxed across the path, as no saddle converged near the proposed one", "zero-point_energy_above_the_free_gas's_eV": 0.04, "gas's_wavenumbers_per_cm": [70, 150, 180, 270, 2480], "gas's_bonds_Å": [1.112], "nearest_contacts_Å": "N···H 2.08, N···H 2.39, N···H 2.58, N···H 2.65, N···N 2.68, N···C 2.91", "gas's_Bader_charge": -0.05, "from_its_centre_to_the_untouched_film's_nearest_atom_Å": 1.77, "film's_largest_move_Å": "H 0.62", "film's_strain_energy_eV": 0.36, "film's_bonds_changed": "none", "gas's_atoms_from_its_centre_Å": "N 0.50 -0.07 -0.22; N -0.50 0.07 0.22", "film's_atoms_within_4_Å_of_that_centre": "H 0.15 -0.32 2.16; H -1.73 0.39 -1.81; N -0.99 0.90 -2.28; H 1.77 1.93 0.79; C 0.67 -1.17 2.58; H -1.72 -1.98 1.37; N 1.36 -2.89 0.07; Si 1.95 -2.07 1.53; Si -0.72 2.55 -1.98; H 1.22 0.22 -3.11; C -1.64 -2.92 0.81; H 3.11 -1.19 1.02; N -2.92 -1.29 -1.63; Si -0.17 0.24 -3.60; C -0.04 3.64 -0.55; H 1.31 -0.74 3.38; Si 1.66 3.38 0.46; Si -0.02 -3.78 0.62; H -3.68 0.98 -0.59; Si -2.62 -2.89 -0.81"}}, "barrier_to_diffusion_eV": {"r²SCAN+rVV10": 0.88, "rev-vdW-DF2": 0.92, "PBE0-D3(BJ)": 0.83, "r²SCAN": 0.88}, "the_step_across_that_top_in_r²SCAN+rVV10": {"gas's_move_Å": 5.2, "film's_largest_move_Å": 0.2, "smallest_ring_found_that_the_gas_passes_through": "Si₁₀C₆N₄", "larger_ring_found_around_the_gas_at_the_top": "Si₁₁C₅N₆", "top_above_the_minima_on_its_two_sides,_at_the_relaxations'_settings_eV": [0.6, 0.73]}}}, "notes_on_the_results": {"doubts": ["The gas broke up or bonded to the film in 125 of the learned potential's 930 relaxations to a site. Those runs are left out. Many starts force it into tight places, so that share isn't a likelihood. Such a reaction could hold it more tightly, or carry it through in another form. A path also has to go round any hop in which it reacts, which can make the barrier far higher.", "There is no value in cell 4. The learned potential found no endless path on which the gas that it was shown stays whole, so DFT had none to try.", "A cell with no path may be one of the higher ones, which would leave the medians too low.", "Across cell 2's highest top the gas's centre moves only 0.6 Å, so there it only turns or shifts, and a lower path may avoid that.", "At cell 2's highest top, the gas has taken 0.3 of an electron, so it's partly an ion, which semilocal functionals tend to favour.", "At cell 5's lowest site, the film has settled 0.32 eV below its first form, even with the gas taken out, so that energy counts from the settled film."]}, "run_times": ["r²SCAN+rVV10 relaxation and vibrations of the free gas, in VASP (2 atoms): 443 s on 16 vCPUs (Intel Xeon).", "single points in r²SCAN+rVV10, then rev-vdW-DF2, then r²SCAN, then PBE0-D3(BJ), in VASP, 16 runs (2 to 134 atoms): 156 to 1,603 s each on 16 vCPUs (AMD EPYC, Intel Xeon).", "r²SCAN+rVV10 relaxation of the film alone, in VASP, 9 runs (132 atoms): 229 to 516 s each on 16 vCPUs (AMD EPYC, Intel Xeon).", "the search for sites and paths with the learned potential PET-MAD-S 1.6, 5 runs (134 atoms): 1,863 to 4,713 s each on 16 vCPUs (AMD EPYC, Intel Xeon).", "r²SCAN+rVV10 relaxation of the gas at a site, in VASP, 14 runs (134 atoms): 216 to 897 s each on 16 vCPUs (AMD EPYC, Intel Xeon).", "r²SCAN+rVV10 search for the saddle at a top, in VASP, 7 runs (134 atoms): 389 to 1,865 s each on 16 vCPUs (AMD EPYC, Intel Xeon).", "r²SCAN+rVV10 relaxations from both sides of the highest top, in VASP, 4 runs (134 atoms): 995 to 1,642 s each on 16 vCPUs (AMD EPYC, Intel Xeon).", "single points in r²SCAN+rVV10, in VASP, 9 runs (132 atoms): 218 to 344 s each on 16 vCPUs (AMD EPYC).", "r²SCAN+rVV10 vibrations of the gas in the held film, in VASP, 9 runs (134 atoms): 535 to 1,054 s each on 16 vCPUs (AMD EPYC, Intel Xeon)."]}